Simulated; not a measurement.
{"formula": "Cu5Si2", "space_group": "Cmcm", "property": "Bader charges", "method": {"name": "r²SCAN, with Bader's analysis of the density", "program": "our DFT code", "known_error": "In our tests on over 100 crystals, our DFT code's and VASP's mean charges of an element differed by 0.01 e in the median, and by about 0.3 e at most, in perchlorates, where our DFT code's match a calculation with all the electrons."}, "notes": ["A Bader charge is not an oxidation state: in a salt it's usually smaller, and in an alloy it also counts how the atoms share the space.", "Our own script averages the atoms' charges, and gives any maximum of the density on a bond between two like atoms of a non-metal or metalloid to those atoms.", "Electrons between the atoms, as in an electride, count as an atom's unless the density has a maximum there."], "structure": {"cell": {"a": 3.613, "b": 26.936, "c": 3.593}, "sites": [["Cu", "4c", 0, 0.034, 0.25], ["Cu", "4c", 0, 0.2499, 0.25], ["Cu", "4c", 0, 0.466, 0.25], ["Cu", "4c", 0, 0.6013, 0.25], ["Cu", "4c", 0, 0.818, 0.25], ["Si", "4c", 0, 0.6874, 0.25], ["Si", "4c", 0, 0.9049, 0.25]], "relaxed_in": "r²SCAN", "starting_structure": "a calculated one from the Alexandria database"}, "values": {"mean_charges_e": {"Cu": -0.04, "Si": 0.11}, "mean_basin_volumes_Å3": {"Cu": 11.7, "Si": 14.4}}, "ground_state": {"method": "r²SCAN", "program": "our DFT code", "energy_above_hull_meV_per_atom": 117, "magnetic_order": "none"}, "run_times": {"this_property": ["Our DFT code, r²SCAN single point with Bader charges (14 atoms, 630 k-points): 24 s on 16 vCPUs (AMD EPYC)."]}}